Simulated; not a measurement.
{"material": "amorphous SrTiO₃", "defect": "Si in place of Ti", "method": "These results are calculated by density functional theory, in the hybrid HSE06 unless a key names another functional. The film is modelled by 6 periodic cells, with no surface, which were chosen from 8 for a low energy and a wide gap. First the learned potential PET-MAD-S 1.6 quenched them from the melt at about 60 K/ps, with springs to keep hot anions from pairing. r²SCAN then aged each by keeping whichever of over 100 local disturbances lowered it, and r²SCAN+rVV10 relaxed it to zero stress. Plain r²SCAN then relaxed its atoms once more. Each site is a random Ti atom of a cell. The film only relaxes about the defect, and isn't melted or annealed with it, so an impurity that was there during growth may be bonded otherwise. Our plane-wave PAW DFT code relaxed each charge at fixed volume and spin, first in r²SCAN (500 eV) from distorted starts and from the neighbouring charges' structures, and then in HSE06 (450 eV) from the best of those, at Γ. Spin–orbit coupling and zero-point motion are left out. Charged cells have Kumagai and Oba's correction, and vertical levels that of Gake et al., both in our own code, with the film's dielectric constants from perturbation theory in r²SCAN, at Γ in one to three of its cells.", "known_error": "In our tests, mostly on vacancies, H and main-group guests in oxides and nitrides, a site's thermodynamic level in HSE06 moved by 0.05 eV in VASP at the same structures (root mean square), by 0.2 in a cell four times as large, and by 0.2 with 60% more starts, which moved a mean of six sites by 0.1. Most hardly moved, and a few by 1 eV or more. Those starts moved HSE06's vertical levels by 0.4 eV, and formation energies in both HSE06 and r²SCAN by 0.2, apart from two sites in Si₃N₄. Where we compared them, HSE06's gaps of such cells lay from about 1.5 eV under measured ones (SiO₂ and AlN) to about 1 over (Nb₂O₅), so whether a level near an edge is in a real film's gap isn't settled.", "check_against_measurements": "In HSE06, eleven vertical levels in amorphous oxides were 0.9 eV from measured absorption, photoemission and detrapping energies (root mean square), which misses our bar of 0.6, though an absorption also has the attraction that these leave out. The error in a change was 1.2 eV, against 2.1 for predicting none. HSE06's thermodynamic levels in two silicate glasses failed against redox potentials in melts: under 80% of pairs were in order, and changes were worse than predicting none. A melt compensates each charge and these cells don't, and the errors follow the defect's charge, by about 1 eV for each unit.", "definitions": "A level is the Fermi level at which two relaxed charges are equal in energy, whatever barrier lies between them. A vertical level keeps the atoms of its first charge, and has no attraction between electron and hole. Each method's edges are its own highest filled and lowest empty levels of the same cell with nothing added. They can be tail states, and they and the film's own traps can lie on the miscoordinated atoms that a fast quench leaves. U is the level at which a charge gains an electron less that at which it loses one. It is given only at sites where every carrier is on or beside the defect, and the spin on the Si changes in both steps with no bond between anions made or broken, so its mean needn't be the difference of the mean levels. A carrier counts as spread if under about half of it lies in a sphere of 15 atoms' volume. So small a cell can't hold a shallow, hydrogen-like state. A state with no unpaired electron is spin-restricted. Each method has its own state of each charge, which is the lowest that it found, except that one with a spread carrier has to be 0.7 eV lower to count, and one with a carrier trapped elsewhere 0.5 eV. Charges that weren't tried can be lower, as the film itself can trap further carriers. A bond is any contact within 0.45 Å of the covalent radii's sum that no third atom bridges at over 80°. Formation energies have the Fermi level at the method's own valence edge, and exchange atoms with Si and ω-Ti. They leave out what the glass itself gained, where undoing the defect shows a gain. If the Si held all the change, its formal valence would be the charge plus 4. An atom's spin or share is that in its Voronoi cell.", "charges_tried": ["+1", "0", "−1", "−2"], "site": "4 of 6", "place_angstrom": [8.44, 0.3, 2.99], "bonds_of_the_Ti_that_was_there_in_r2scan": "O at 1.79, O at 1.83, O at 1.96, O at 2.00, O at 2.16, O at 2.46 Å", "the_host_cells_atoms_by_number_of_bonds_in_r2scan": {"O": {"2": 1, "3": 5, "4": 33, "5": 22, "6": 2}, "Sr": {"6": 5, "7": 6, "8": 7, "9": 2, "11": 1}, "Ti": {"5": 8, "6": 13}}, "structure_before_relaxing_made_from_the_r2scan_host": {"lattice_angstrom": [[11.623, 0.086, 0.203], [0.08, 11.155, -0.234], [0.199, -0.234, 11.164]], "positions_angstrom": {"O1": [11.11, 8.14, 3.81], "O2": [3.4, 0.65, 3.55], "O3": [3.21, 3.46, 8.65], "O4": [3.97, 2.57, 1.75], "O5": [3.68, 6.94, 3.27], "O6": [11.49, 10.85, 5.06], "O7": [1.55, 6.43, 5.13], "O8": [6.95, 2.61, 6.33], "O9": [7.47, 6.14, 0.04], "O10": [7.49, 2.05, 10.64], "O11": [10.13, 10.28, 2.56], "O12": [7.24, 10.14, 2.81], "O13": [3.81, 10.5, 0.5], "O14": [6.5, 9.75, 10.36], "O15": [1.1, 6.54, 2.18], "O16": [7.29, 4.49, 8.95], "O17": [10.37, 5.46, 4.07], "O18": [10.84, 2.61, 5.48], "O19": [9.62, 5.87, 9.47], "O20": [6.92, 5.01, 4.86], "O21": [10.44, 7.16, 7.26], "O22": [8.85, 0.82, 4.83], "O23": [1.67, 3.46, 6.58], "O24": [8.97, 4.5, 6.59], "O25": [1.11, 10.82, 2.01], "O26": [4.11, 9.79, 8.97], "O27": [4.5, 1.27, 10.24], "O28": [3.69, 7.41, 7.59], "O29": [6.47, 0.23, 7.85], "O30": [5.44, 8.29, 1.17], "O31": [1.37, 2.44, 2.83], "O32": [5.07, 9.1, 5.41], "O33": [5.28, 3.84, 10.75], "O34": [1.53, -1.08, 10.09], "O35": [9.07, 6.86, 1.97], "O36": [2.56, 4.17, 11.43], "O37": [2.23, 0.94, 8.79], "O38": [6.06, 7.23, 9.67], "O39": [6.73, 4.07, 1.74], "O40": [2.04, 1.56, 0.28], "O41": [11.88, 12.34, 7.32], "O42": [1.95, 9.81, 7.21], "O43": [1.0, 7.49, 8.68], "O44": [10.41, 7.88, -0.2], "O45": [7.34, 1.69, 2.69], "O46": [6.11, 0.27, 5.12], "O47": [1.86, 9.1, 3.93], "O48": [3.98, 2.0, 6.27], "O49": [5.12, 4.59, 7.12], "O50": [0.36, 3.55, 9.21], "O51": [10.92, 9.75, 8.68], "O52": [8.57, 8.22, 9.12], "O53": [8.54, 11.24, 0.61], "O54": [9.89, 2.08, 2.1], "O55": [6.88, 7.75, 4.09], "O56": [3.34, 7.62, 10.31], "O57": [10.95, 5.43, 1.13], "O58": [10.36, 1.29, 10.52], "O59": [9.04, 1.12, 7.44], "O60": [7.16, 6.52, 7.28], "O61": [9.22, 3.81, 11.27], "O62": [7.91, 9.56, 5.97], "O63": [3.8, 4.24, 4.76], "Sr64": [2.61, 4.55, 2.73], "Sr65": [7.93, 8.8, 0.78], "Sr66": [4.36, 5.59, 9.25], "Sr67": [5.87, 0.79, 0.88], "Sr68": [6.24, 6.29, 2.4], "Sr69": [6.28, 8.84, 7.84], "Sr70": [0.44, 8.44, 6.09], "Sr71": [8.75, 7.08, 5.44], "Sr72": [4.78, 6.62, 5.5], "Sr73": [5.73, 2.47, 8.61], "Sr74": [0.3, 2.85, 11.68], "Sr75": [4.07, -0.26, 6.91], "Sr76": [9.58, 3.28, 8.81], "Sr77": [4.07, 9.48, 2.87], "Sr78": [11.09, 10.5, 0.31], "Sr79": [11.42, 5.0, 6.3], "Sr80": [5.34, 2.36, 4.06], "Sr81": [8.9, 3.42, 4.0], "Sr82": [13.21, 1.59, 5.3], "Sr83": [8.6, 10.82, 9.1], "Sr84": [1.09, 6.52, -0.32], "Ti85": [5.09, 8.64, 10.75], "Ti86": [7.66, 6.33, 9.13], "Ti87": [6.98, 4.16, 0.04], "Ti88": [10.41, 7.78, 8.99], "Ti89": [7.17, 4.59, 6.58], "Ti90": [0.86, 10.81, 8.22], "Ti91": [10.32, 1.08, 6.12], "Ti92": [1.6, 2.68, 8.3], "Ti93": [11.67, 9.97, 3.46], "Ti94": [2.65, 8.35, 8.69], "Ti95": [6.72, 9.48, 4.64], "Ti96": [7.35, 0.8, 6.34], "Ti97": [3.55, 3.05, 0.04], "Ti98": [3.61, 3.7, 6.47], "Ti99": [8.92, 1.93, 0.59], "Ti100": [10.75, 6.55, 2.76], "Ti101": [1.93, 7.31, 3.64], "Ti102": [9.43, 5.97, 0.23], "Ti103": [2.33, 1.12, 2.14], "Ti104": [3.28, 11.07, 10.12], "Si105": [8.44, 0.3, 2.99]}}, "gap_in_hse06_ev": 4.8, "gap_in_r2scan_ev": 3.43, "levels": [{"charges": "+1/0", "above_valence_edge_in_hse06_ev": 1.05, "below_conduction_edge_in_hse06_ev": 3.75, "above_valence_edge_in_r2scan_ev": 0.39, "notes_on_hse06": ["Here the spin changes on the atoms beside the Si, and hardly on the Si itself."]}, {"charges": "0/−1", "above_valence_edge_in_hse06_ev": 3.94, "below_conduction_edge_in_hse06_ev": 0.86, "above_valence_edge_in_r2scan_ev": 3.41, "notes_on_hse06": ["Here a carrier lies mainly on the film's atoms beyond the defect's first neighbours at charge −1, in a trap that the film has anyway or that the defect made."]}, {"charges": "−1/−2", "above_valence_edge_in_hse06_ev": 4.16, "below_conduction_edge_in_hse06_ev": 0.64, "above_valence_edge_in_r2scan_ev": 3.54, "notes_on_hse06": ["Here a carrier lies mainly on the film's atoms beyond the defect's first neighbours at charge −1 and −2, in a trap that the film has anyway or that the defect made."]}], "vertical_levels": [{"from_charge": "+1", "to_charge": "0", "above_valence_edge_in_hse06_ev": 2.95, "below_conduction_edge_in_hse06_ev": 1.85}], "states_in_hse06": [{"charge": "+1", "unpaired_electrons": 1, "carriers": "on or beside the defect", "lowest_of_the_charges_tried_at_fermi_levels": "below 1.05 eV", "formation_energy_in_r2scan_ev": 0.97, "correction_included_in_hse06_ev": 0.03, "bonds_of_the_added_Si": "O at 1.63, O at 1.63, O at 1.66, O at 1.66 Å", "atoms_with_most_spin": [{"atom": "O54", "spin": 0.7, "from_the_added_atom_angstrom": 2.8, "bonds": "Ti at 1.92, Sr at 2.48, Sr at 2.53 Å"}, {"atom": "O45", "spin": 0.29, "from_the_added_atom_angstrom": 1.7, "bonds": "Si at 1.66, Ti at 2.20, Sr at 2.67, Sr at 2.78 Å"}], "other_minima": [{"uncorrected_energy_over_this_in_hse06_ev": 0.14, "unpaired_electrons": 1, "carriers": "some trapped elsewhere in the film"}, {"uncorrected_energy_over_this_in_hse06_ev": 0.23, "unpaired_electrons": 1}], "unpaired_electrons_tried_in_either_method": [1], "starts": {"HSE06": 4, "r²SCAN": 10}, "largest_force_ev_per_angstrom": 0.012, "relaxed_positions_of_atoms_that_moved_over_0.15_angstrom": {"O1": [11.06, 8.24, 3.62], "O11": [10.06, 10.59, 2.63], "O12": [7.49, 10.18, 2.92], "O39": [6.8, 3.95, 1.82], "O45": [8.01, 1.47, 2.52], "O53": [8.65, 11.1, 0.21], "O54": [9.96, 2.27, 2.05], "Sr83": [8.61, 10.7, 8.95], "Ti99": [8.92, 1.73, 0.53], "Si105": [8.59, 0.14, 3.33]}}, {"charge": "0", "unpaired_electrons": 0, "lowest_of_the_charges_tried_at_fermi_levels": "above 1.05 eV and below 3.94 eV", "formation_energy_in_r2scan_ev": 1.36, "bonds_of_the_added_Si": "O at 1.63, O at 1.64, O at 1.66, O at 1.68 Å", "unpaired_electrons_tried_in_either_method": [0], "starts": {"HSE06": 1, "r²SCAN": 9}, "largest_force_ev_per_angstrom": 0.045, "relaxed_positions_of_atoms_that_moved_over_0.15_angstrom": {"O1": [10.96, 8.26, 3.6], "O11": [10.01, 10.68, 2.67], "O12": [7.51, 10.06, 2.98], "O43": [1.16, 7.47, 8.63], "O44": [10.52, 8.17, -0.27], "O45": [7.7, 1.43, 2.66], "O50": [0.35, 3.59, 9.04], "O53": [8.64, 11.16, 0.32], "O54": [10.06, 2.32, 1.92], "Sr74": [0.33, 2.91, 11.51], "Sr81": [9.02, 3.37, 3.87], "Sr84": [1.07, 6.68, -0.3], "Ti102": [9.31, 5.83, 0.24], "Si105": [8.47, 0.16, 3.34]}}, {"charge": "−1", "unpaired_electrons": 1, "carriers": "some trapped elsewhere in the film", "lowest_of_the_charges_tried_at_fermi_levels": "above 3.94 eV and below 4.16 eV", "formation_energy_in_r2scan_ev": 4.77, "correction_included_in_hse06_ev": 0.17, "bonds_of_the_added_Si": "O at 1.63, O at 1.64, O at 1.65, O at 1.68 Å", "atoms_with_most_spin": [{"atom": "Ti93", "spin": 0.87, "from_the_added_atom_angstrom": 3.4, "bonds": "O at 1.94, O at 1.95, O at 1.95, O at 2.02, O at 2.14 Å"}], "other_minima": [{"uncorrected_energy_over_this_in_hse06_ev": 0.1, "unpaired_electrons": 1}], "unpaired_electrons_tried_in_either_method": [1], "starts": {"HSE06": 3, "r²SCAN": 11}, "largest_force_ev_per_angstrom": 0.019, "relaxed_positions_of_atoms_that_moved_over_0.15_angstrom": {"O1": [10.87, 8.17, 3.75], "O11": [9.88, 10.62, 2.57], "O12": [7.38, 10.1, 2.97], "O45": [7.65, 1.44, 2.65], "O50": [0.37, 3.61, 9.05], "O53": [8.6, 11.19, 0.26], "O54": [10.03, 2.34, 1.88], "Sr74": [0.34, 2.92, 11.51], "Sr81": [8.98, 3.35, 3.84], "Si105": [8.41, 0.16, 3.32]}}, {"charge": "−2", "unpaired_electrons": 2, "carriers": "some trapped elsewhere in the film", "lowest_of_the_charges_tried_at_fermi_levels": "above 4.16 eV", "formation_energy_in_r2scan_ev": 8.31, "correction_included_in_hse06_ev": 0.5, "bonds_of_the_added_Si": "O at 1.63, O at 1.64, O at 1.65, O at 1.68 Å", "atoms_with_most_spin": [{"atom": "Ti93", "spin": 0.87, "from_the_added_atom_angstrom": 3.4, "bonds": "O at 1.94, O at 1.94, O at 1.95, O at 2.02, O at 2.14 Å"}, {"atom": "Ti86", "spin": 0.83, "from_the_added_atom_angstrom": 7.1, "bonds": "O at 1.93, O at 2.05, O at 2.07, O at 2.10, O at 2.15, O at 2.16 Å"}], "other_minima": [{"uncorrected_energy_over_this_in_hse06_ev": 1.19, "unpaired_electrons": 0, "carriers": "on or beside the defect"}], "unpaired_electrons_tried_in_either_method": [0, 2], "starts": {"HSE06": 2, "r²SCAN": 21}, "largest_force_ev_per_angstrom": 0.034, "relaxed_positions_of_atoms_that_moved_over_0.15_angstrom": {"O1": [10.87, 8.17, 3.75], "O11": [9.91, 10.64, 2.58], "O12": [7.41, 10.1, 2.97], "O19": [9.77, 5.96, 9.61], "O44": [10.54, 8.28, -0.24], "O45": [7.66, 1.46, 2.67], "O50": [0.35, 3.58, 9.04], "O53": [8.6, 11.21, 0.29], "O54": [10.03, 2.35, 1.92], "Sr65": [8.04, 8.9, 0.79], "Sr74": [0.33, 2.93, 11.52], "Sr78": [11.09, 10.65, 0.34], "Sr84": [1.04, 6.72, -0.27], "Ti102": [9.33, 5.81, 0.24], "Si105": [8.43, 0.17, 3.32]}}]}